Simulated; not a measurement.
{"material": "amorphous Ge₂₂Te₇₈ oxide", "family": "optical oxide films and glasses", "design": {"base": "Te", "second": "Ge", "second_percent": 22, "third": null, "third_percent": 0, "fourth": null, "fourth_percent": 0}, "nominal_atomic_percent": {"Ge": 7.33, "O": 66.67, "Te": 26.0}, "method": "The learned potential PET-MAD-S 1.6 cooled 6 melts of about 100 atoms (starting temperature 2800 to 3100 K) at 61 to 67 K/ps, with its pressure corrected to DFT's, to 45% of their starting temperature, and then to 300 K in a few ps. r²SCAN+rVV10 then relaxed each glass's atoms and volume at 0 K. Springs kept the hot anions from pairing. So fast a quench leaves more disorder than a real glass has, and the composition may really crystallise or unmix. VASP then calculated the cells in r²SCAN+rVV10 at one k-point, without spin. A cell counts as relaxed if no force is over 0.15 eV/Å. A learned potential proposes how the ions follow a strain or a field, and directions in which it slides are pinned. That can leave one cell's modulus a fifth too high. The moduli are Voigt's averages, an upper bound. Neighbours are counted within 1.32 times the cation's usual distance to its three nearest anions, and their means are over the cations. The mean bond length averages each kind of bond's median. The formation energy is from the elements' crystals and molecules, whose runs had their own cutoff and k-meshes, with no correction. The electrons' responses are plain r²SCAN's. The spectrum is of independent electrons on a finer mesh, with the empty bands raised by HSE06's shift. Tauc's line is fitted where α is 30,000 to 200,000 per cm, and no gap is given where it ends well below the cells' lowest transitions. The index is at 633 nm, from ε∞ in a finite field, with that spectrum's dispersion.", "check_against_measurements": {"summary": "Against measurements on dense films and bulk glasses of oxides and oxynitrides, this method's mean error, and its root-mean-square error in a change, were: density 1% low and 5% (45 cases); Young's modulus 18% low and 21% (29 cases); index 1% high and 3% (34 cases); dielectric constant κ 3% low and 37% (76 cases); Tauc gap 13% low and 23% (31 cases, and 1 with no value). Over amorphous materials of all sorts, they were 1% high and 2% for 50 bond lengths, and 1% high and 13% for 53 coordination numbers. No formation energy or thermal conductivity was compared.", "properties": {"density": {"bar": "met", "least_change_taken_as_resolved": "12%"}, "Young's modulus": {"bar": "missed, with an error in a change of 21% (23% among films), against a bar of 11% and 64% for predicting no change", "least_change_taken_as_resolved": "26%"}, "refractive index": {"bar": "missed, with an error in a change of 4.1% among films, against a bar of 3.5% and 19% for predicting no change", "least_change_taken_as_resolved": "7%"}, "dielectric constant κ": {"bar": "missed, with an error in a change of 37% (45% among films), against a bar of 15% and 90% for predicting no change", "least_change_taken_as_resolved": "57%"}, "Tauc gap": {"bar": "missed, with an error in a change of 23%, against a bar of 9% and 39% for predicting no change", "least_change_taken_as_resolved": "26%"}, "mean bond length": {"bar": "missed, with an error in a change of 2.7% among films, against a bar of 2% and 22% for predicting no change", "least_change_taken_as_resolved": "4%"}, "mean coordination number": {"bar": "missed, with an error in a change of 13% (15% among films), against a bar of 10% and 69% for predicting no change", "least_change_taken_as_resolved": "17%"}}}, "density_g_per_cm3": {"mean": 5.32, "standard_error": 0.033, "cells": 6}, "youngs_modulus_gpa": {"mean": 48.38, "standard_error": 1.613, "cells": 6}, "refractive_index": {"mean": 2.075, "standard_error": 0.001, "cells": 4}, "static_dielectric_constant": {"mean": 16.393, "standard_error": 0.437, "cells": 4}, "tauc_gap_ev": {"mean": 3.768, "standard_error": 0.044, "cells": 4}, "mean_coordination": {"mean": 4.175, "standard_error": 0.037, "cells": 6}, "mean_bond_length_angstrom": {"mean": 1.922, "standard_error": 0.005, "cells": 6}, "formation_energy_ev_per_atom": {"mean": -1.221, "standard_error": 0.003, "cells": 6}, "reuss_lower_bound_on_youngs_modulus_gpa": 44.657, "neighbours": {"Ge": {"O": {"number": 4.591, "median_distance_angstrom": 1.794}}, "O": {"Ge": {"number": 0.505, "median_distance_angstrom": 1.794}, "Te": {"number": 1.582, "median_distance_angstrom": 1.963}}, "Te": {"O": {"number": 4.058, "median_distance_angstrom": 1.963}}}, "spectrum": {"note": "Near and below the gap it includes the defect states that so fast a quench leaves.", "photon_energy_ev": [2.8, 3.3, 3.8, 4.3, 4.8, 5.3, 5.8, 6.3, 6.8], "epsilon_2": [0.0, 0.0, 0.046, 0.561, 1.792, 3.157, 4.371, 5.077, 5.176]}, "notes_on_the_results": {"remarks": ["HSE06's highest filled and lowest empty levels at Γ, which may be a defect's, lie 4.16, 3.80, 3.84, 3.68 eV apart in the cells. It puts the six levels on each side of the gap 0.89 eV further apart, on average, than r²SCAN does.", "Tauc's line is fitted to the cells' mean r²SCAN spectrum of independent electrons, raised by that much, where α is 30,000 to 200,000 cm⁻¹. α first reaches 10,000 cm⁻¹ at 3.95 eV and 100,000 cm⁻¹ at 4.55 eV.", "The cells' own indices are 2.077, 2.072, 2.076, 2.075, and those cells' mean density is 5.275 g/cm³."]}, "run_times": ["melt and quench on the learned potential PET-MAD-S 1.6 (with VASP's single points, to correct its pressure), 6 runs (99 to 102 atoms): 5,768 to 7,207 s each on 4 vCPUs (AMD EPYC).", "r²SCAN+rVV10 relaxation in VASP, 6 runs (99 to 102 atoms): 581 to 1,639 s each on 16 vCPUs (AMD EPYC, Intel Xeon).", "r²SCAN response to a field in VASP, 4 runs (99 to 102 atoms): 846 to 1,998 s each on 16 vCPUs (AMD EPYC, Intel Xeon).", "r²SCAN+rVV10 force constants in VASP, 4 runs (99 to 102 atoms): 1,159 to 1,728 s each on 16 vCPUs (AMD EPYC, Intel Xeon).", "r²SCAN+rVV10 elastic constants in VASP, 6 runs (99 to 102 atoms): 1,700 to 3,211 s each on 16 vCPUs (AMD EPYC, Intel Xeon).", "HSE06 levels in VASP, 4 runs (99 to 102 atoms): 194 to 277 s each on 16 vCPUs (Intel Xeon).", "r²SCAN optical spectrum in VASP, 4 runs (99 to 102 atoms): 774 to 1,142 s each on 16 vCPUs (AMD EPYC, Intel Xeon)."]}